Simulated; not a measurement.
{"formula": "Zn3CrN4", "space_group": "Pmn2_1", "property": "spontaneous polarisation and its reversal", "method": {"name": "r²SCAN, by the Berry phase along a path from a relaxed non-polar structure, at 0 K", "program": "The DFT code, with our own scripts for that structure, the path, the branch and the barrier", "known_error": "In our tests on 22 ferroelectric phases, the polarisation at 0 K was typically 28% from the one measured at finite temperature and usually too high, by half or more in all five with barriers under 5 meV per atom. At worst it was 6.6 times the measured one in SrBi₂Ta₂O₉ and 3.5 times in Sn₂P₂S₆, or 1.9 and 2.3 times other published values, which we took up only after seeing those misses. No measurement tests the barrier or the field."}, "notes": ["The polarisation is the change from the reference, a non-polar structure halfway to the reversed crystal, on the one branch that the Berry phase follows over 11 points of a path from there to the crystal, which are interpolated and not relaxed. It is the charge that this route carries, and one that moves other atoms, or turns whole molecules, can give another size or the opposite sign.", "The reference was relaxed with its symmetry held, and is given with its own axes, origin and order of sites.", "The shifts of the crystal's sites run from the reference to the crystal, and are measured from the mean of the N atoms.", "The reference is the top of the path. Another route could be easier.", "The ideal field comes from the path's steepest slope of the energy against the polarisation, with the whole crystal turning over at once. Real crystals switch at far lower fields, by moving the walls between domains, if they don't break down first.", "The search went on to far references, which take a large shear, or a shift of over 1.2 Å for some atom or 0.56 Å as a root mean square.", "Of five far references that were found, DFT was given only the one that a learned potential, PET-OMat, chose after relaxing each itself. No value here is the potential's.", "References were sought only in the crystal's primitive cell. An antipolar order that needs a larger cell wasn't tried, and could lie far lower, even below the crystal.", "The remaining notes are on the crystal's structure and ground state.", "The gap in r²SCAN is typically 20 to 30% too narrow, by our tests."], "structure": {"cell": {"a": 6.318, "b": 5.481, "c": 5.21}, "sites": [["Zn", "2a", 0, 0.1594, 0], ["Zn", "4b", 0.248, 0.3296, 0.4973], ["Cr", "2a", 0, 0.8273, 0.5013], ["N", "2a", 0, 0.1265, 0.6131], ["N", "2a", 0, 0.8252, 0.1707], ["N", "4b", 0.2284, 0.6779, 0.6124]], "relaxed_in": "r²SCAN", "starting_structure": "a calculated one from the Alexandria database"}, "values": {"spontaneous_polarisation_μC_per_cm2": 144, "switching_barrier_upper_bound_meV_per_atom": 259, "polar_well_depth_upper_bound_meV_per_atom": 259, "ideal_switching_field_upper_bound_MV_per_cm": 42.0, "its_components_along_the_axes_μC_per_cm2": {"c": -144}, "quanta_between_branches_μC_per_cm2": {"c": 46.3}, "shifts_along_the_polarisation_Å": {"Zn1": 0.66, "Zn2": 0.68, "Cr": 0.66, "N1": 0.07, "N2": -0.23, "N3": 0.08}, "reference_band_gap_eV": 0.39, "reference_energy_above_the_crystal_meV_per_atom": 259, "reference_structure": {"space_group": "Pmmn", "origin_choice": 2, "cell": {"a": 4.742, "b": 6.676, "c": 5.675}, "sites": [["Zn", "2a", 0.25, 0.25, 0.1564], ["Zn", "4e", 0.25, 0.5031, 0.6652], ["Cr", "2b", 0.25, 0.75, 0.167], ["N", "2a", 0.25, 0.25, 0.8185], ["N", "2b", 0.25, 0.75, 0.8656], ["N", "4e", 0.25, 0.5232, 0.3151]]}}, "ground_state": {"method": "r²SCAN", "program": "dft", "energy_above_hull_meV_per_atom": 0, "magnetic_order": "none"}, "notes_on_the_results": {"notes": ["The path has a gap at every point that was calculated.", "A far one, in space group Pmna, lies 548 meV per atom above the crystal. It gives no polarisation, since it has no gap, or one under 0.15 eV, in r²SCAN (whose gaps are usually too narrow)."]}, "run_times": {"this_property": ["r²SCAN relaxation, 2 runs (16 atoms, 54 k-points): 29 s (9 steps) and 35 s (11 steps) on 4 vCPUs (AMD EPYC).", "r²SCAN relaxation, 2 runs (16 atoms): 8 s (120 k-points, 2 steps) and 15 s (240 k-points, 6 steps) on 16 vCPUs (AMD EPYC).", "r²SCAN single point (16 atoms, 240 k-points): 21 s on 4 vCPUs (AMD EPYC).", "r²SCAN single point (16 atoms, 560 k-points): 11 s on 16 vCPUs (AMD EPYC).", "r²SCAN single point with band energies (16 atoms, 120 k-points, bands at 146 k-points): 12 s on 16 vCPUs (AMD EPYC).", "r²SCAN single point with band energies, 2 runs (16 atoms, 120 k-points): 15 s (bands at 24 k-points) and 18 s (bands at 28 k-points) on 4 vCPUs (AMD EPYC).", "r²SCAN single point with Berry-phase polarisation, 13 runs (16 atoms, 336 k-points): 31 to 47 s each on 4 vCPUs (AMD EPYC), summing to 8.9 min.", "The learned potential PET-OMat, screening of polarisation-switching paths (16 atoms, 5 paths): 61 s on 4 vCPUs (AMD EPYC).", "Together these used 60 vCPU-minutes."]}}